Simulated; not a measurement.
{"formula": "NaCaYCdF8", "space_group": "I-4m2", "property": "Bader charges", "method": {"name": "r²SCAN, with Bader's analysis of the density", "program": "our DFT code", "known_error": "In our tests on over 100 crystals, our DFT code's and VASP's mean charges of an element differed by 0.01 e in the median, and by about 0.3 e at most, in perchlorates, where our DFT code's match a calculation with all the electrons."}, "notes": ["A Bader charge is not an oxidation state: in a salt it's usually smaller, and in an alloy it also counts how the atoms share the space.", "Our own script averages the atoms' charges, and gives any maximum of the density on a bond between two like atoms of a non-metal or metalloid to those atoms.", "The remaining notes are on the crystal's structure and ground state.", "The gap of a halide in r²SCAN is typically 25 to 35% too narrow, by our tests."], "values": {"mean_charges_e": {"Na": 0.91, "Ca": 1.7, "Y": 2.41, "Cd": 1.54, "F": -0.82}, "mean_basin_volumes_Å3": {"Na": 7.9, "Ca": 11.3, "Y": 11.9, "Cd": 13.7, "F": 14.1}}, "structure": {"cell": {"a": 5.413, "c": 10.769}, "sites": [["Na", "2a", 0, 0, 0], ["Ca", "2c", 0, 0.5, 0.25], ["Y", "2b", 0, 0, 0.5], ["Cd", "2d", 0, 0.5, 0.75], ["F", "16j", 0.2416, 0.2403, 0.3755]], "relaxed_in": "r²SCAN", "starting_structure": "a calculated one from the Materials Project"}, "ground_state": {"method": "r²SCAN", "program": "our DFT code", "energy_above_hull_meV_per_atom": 16, "magnetic_order": "none"}, "run_times": {"this_property": ["Our DFT code, r²SCAN single point with Bader charges (12 atoms, 245 k-points): 18 s on 4 vCPUs (Intel Xeon)."]}}